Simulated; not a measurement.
{"formula": "C16H14K2N6O5", "space_group": "C2", "property": "Seebeck coefficient against doping and temperature", "of": {"carriers": "electrons"}, "method": {"name": "Boltzmann equation at a constant relaxation time, on r²SCAN's bands with spin–orbit coupling and without rVV10", "program": "The DFT code and BoltzTraP2 26.3.1", "known_error": "In our only tests with gaps over 1 eV in r²SCAN, on three oxides and TiCoSb, whose gaps reach 2.2 eV, it fell short of all 14 measured coefficients, typically by a third. Our checks add no k-points between the lines that a note describes, so a value can occasionally be off by several times what they show, above all where many bands cross near an edge, as in a supercell."}, "notes": ["Each mass is that of one parabolic band with as many electrons and the same conductivity or Seebeck coefficient.", "While one sign of carrier conducts, the coefficient depends on how the relaxation time changes with energy, and not on its length. The second set of values has scattering in proportion to the density of states, which in doped crystals missed measurements by more, nearly always falling short, and sometimes had the wrong sign.", "The highest power factor is sought among the dopings of 10¹⁷ to 10²¹ per cm³ that give the coefficient the carriers' own sign, and leave the Fermi level within 0.5 eV of the gap.", "Doping only moves the Fermi level in the static crystal's bands, which is crude at 10²¹ per cm³. Phonon drag and polarons are left out, and whether the crystal can be so doped or so heated isn't calculated.", "The remaining notes are on the crystal's structure and ground state.", "The gap in r²SCAN+rVV10 is typically 20 to 30% too narrow, by our tests."], "caution": "Some of these results are doubtful; see the notes after them.", "values": {"net_doping_per_cm3": [1e+18, 1e+19, 1e+20, 1e+21], "seebeck_coefficient_microvolt_per_K": {"300 K": [-620, -421, -224, -45], "600 K": [-676, -477, -279, -82], "900 K": [-705, -506, -308, -106]}, "seebeck_coefficient_with_scattering_by_density_of_states_microvolt_per_K": {"300 K": [-600, -402, -204, -16], "600 K": [-651, -453, -254, -53], "900 K": [-682, -483, -284, -80]}, "seebeck_coefficient_by_axis_microvolt_per_K": {"best conducting": {"300 K": [-616, -418, -219, -62], "600 K": [-688, -490, -292, -98], "900 K": [-717, -518, -320, -118]}, "second": {"300 K": [-626, -428, -231, -27], "600 K": [-663, -465, -266, -62], "900 K": [-692, -493, -294, -90]}, "third": {"300 K": [-560, -362, -168, -36], "600 K": [-644, -446, -250, -85], "900 K": [-697, -499, -302, -121]}}, "conductivity_over_relaxation_time_1e18_per_ohm_m_s": {"300 K": [0.0054, 0.054, 0.52, 3.6], "600 K": [0.0039, 0.039, 0.38, 2.7], "900 K": [0.0027, 0.027, 0.27, 2.0]}, "conductivity_over_relaxation_time_by_axis_1e18_per_ohm_m_s": {"best conducting": {"300 K": [0.0084, 0.084, 0.81, 5.6], "600 K": [0.0058, 0.058, 0.57, 4.5], "900 K": [0.0043, 0.043, 0.42, 3.4]}, "second": {"300 K": [0.0074, 0.074, 0.72, 5.0], "600 K": [0.0057, 0.057, 0.55, 3.5], "900 K": [0.0038, 0.037, 0.36, 2.5]}, "third": {"300 K": [0.00032, 0.0031, 0.026, 0.099], "600 K": [0.00016, 0.0016, 0.015, 0.084], "900 K": [0.0001, 0.001, 0.0097, 0.068]}}, "fermi_level_above_the_conduction_band_bottom_eV": {"300 K": [-0.13, -0.07, -0.01, 0.1], "600 K": [-0.32, -0.2, -0.07, 0.08], "900 K": [-0.52, -0.34, -0.16, 0.05]}, "conductivity_mass_in_electron_masses": {"300 K": [5.2, 5.2, 5.4, 7.9], "600 K": [7.2, 7.3, 7.5, 10], "900 K": [10, 10, 11, 14]}, "seebeck_mass_in_electron_masses": {"300 K": [2.7, 2.6, 2.5, 1.5], "600 K": [2.0, 2.0, 2.0, 1.4], "900 K": [1.7, 1.7, 1.7, 1.3]}, "highest_power_factor_over_relaxation_time_1e10_W_per_m_K2_s": {"300 K": 2.8, "600 K": 3.6, "900 K": 3.4}, "doping_at_that_power_factor_per_cm3": {"300 K": 2e+20, "600 K": 3e+20, "900 K": 4e+20}, "seebeck_coefficient_at_that_power_factor_microvolt_per_K": {"300 K": -178, "600 K": -190, "900 K": -198}, "gap_of_these_bands_eV": 3.29}, "structure": {"cell": {"a": 11.877, "b": 4.532, "c": 17.212, "beta": 106.69}, "sites": [["K", "4c", 0.1185, -0.0122, 0.9302], ["C", "4c", 0.0072, 0.7116, 0.3872], ["C", "4c", 0.0297, 0.8861, 0.3263], ["C", "4c", 0.0978, 0.5344, 0.4312], ["C", "4c", 0.1403, 0.8798, 0.312], ["C", "4c", 0.1925, 0.9543, 0.1283], ["C", "4c", 0.212, 0.1414, 0.2056], ["C", "4c", 0.2085, 0.5306, 0.4161], ["C", "4c", 0.2326, 0.7027, 0.3564], ["O", "2a", 0, 0.3696, 0], ["O", "4c", 0.1082, 0.7758, 0.1118], ["O", "4c", 0.2365, 0.5003, 0.9119], ["N", "4c", 0.021, 0.1909, 0.228], ["N", "4c", 0.0404, 0.0805, 0.7274], ["N", "4c", 0.1301, 0.0757, 0.2508], ["H", "4c", 0.0485, 0.5034, 0.0409], ["H", "4c", 0.0779, 0.7132, 0.6014], ["H", "4c", 0.0848, 0.3916, 0.4784], ["H", "4c", 0.2024, 0.374, 0.1886], ["H", "4c", 0.1835, 0.1964, 0.6567], ["H", "4c", 0.1987, 0.6042, 0.7557], ["H", "4c", 0.2239, 0.8877, 0.547]], "relaxed_in": "r²SCAN+rVV10", "starting_structure": "a measured one from the Crystallography Open Database"}, "ground_state": {"method": "r²SCAN+rVV10", "program": "dft", "energy_above_hull_meV_per_atom": 212, "magnetic_order": "none"}, "notes_on_the_results": {"notes": ["The electrons are so heavy that they may hop rather than move in bands, which the calculation assumes.", "The bands have a gap of 3.29 eV, against a gap of 3.29 eV without spin–orbit coupling.", "The sums count the calculated bands' states within 1.2 eV of the band edges, with BoltzTraP2's limit on the Fermi function's argument (fd._FD_XMAX) set to 60. For the second set, our script finds the mean squared velocity at each energy in bins of 0.005 meV, on up to eight randomly shifted k-meshes.", "BoltzTraP2 interpolated the bands from 271 k-points that symmetry leaves distinct, and misses further points near the edges by about 1 meV. The crystal's lattice planes lie up to 16.5 Å apart, so each k-point near a band edge was put on a line of 16 across the zone, at right angles to those planes. As a check, the sums were repeated with lines of half as many, and with a Fourier series that is smoother from one line to the next, each time with other random shifts. That changes the given tables of Seebeck coefficients and conductivities by 4% or less, with a coefficient's size taken as at least 86 μV/K and at most 500.", "The values without an axis are for grains of all orientations side by side. In so low a symmetry the axes are the conductivity's principal ones, which are found anew at each doping and temperature. It can conduct under 5% as well along the third as it does at best, so the coefficient there is of little use.", "The remaining notes are on the crystal's structure and ground state.", "Its volume ends 7% smaller than in the measured structure from which it began. The calculation leaves out thermal and zero-point expansion."]}, "run_times": {"this_property": ["r²SCAN single point (43 atoms, 25 k-points): 20 s on 4 vCPUs (AMD EPYC).", "r²SCAN single point (43 atoms, 120 k-points): 19 s on 16 vCPUs (AMD EPYC).", "r²SCAN single point with band energies, 2 runs (43 atoms, 25 k-points): 17 s (bands at 47 k-points) and 19 s (bands at 41 k-points) on 16 vCPUs (AMD EPYC).", "r²SCAN+SOC single point with band energies, 2 runs (43 atoms, 25 k-points): 34 s (bands at 40 k-points) and 1.8 min (bands at 39 k-points) on 16 vCPUs (Intel Xeon).", "r²SCAN+SOC single point with band energies (43 atoms, 25 k-points, bands at 238 k-points): 8.1 min on 16 vCPUs (Intel Xeon).", "BoltzTraP2, band interpolation and Boltzmann transport, 3 runs (43 atoms, 28 bands): from 21 s (139 irreducible k-points) to 52 s (271 irreducible k-points) on 4 vCPUs (AMD EPYC), summing to 2.0 min.", "Together these used 3.2 vCPU-hours."]}}